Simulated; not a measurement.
{"formula": "RhI3", "space_group": "R-3", "property": "refractive index and optical absorption", "method": {"name": "r²SCAN+rVV10 by independent particles, moved to HSE06's gap, without excitons, local fields, phonons or spin–orbit coupling", "program": "dft", "known_error": "In our tests on 54 crystals with direct gaps over 1.2 eV, it missed the refractive index measured below the gap by 3% on average, while Abbe numbers were about a quarter too high, and absorption near the edge was often only half the measured."}, "notes": ["Local fields would lower the index and the absorption most for light polarised perpendicular to its layers. In our tests on four layered semiconductors, that index less the one within the layers was 0.2 to 0.6 too high, so a large birefringence may be half the real one, and a small one many times too small or of the wrong sign. If p, d or f levels of I form a band edge, spin–orbit coupling mixes them, which can brighten a weak or forbidden transition, though not one that parity forbids.", "The onsets share the error of HSE06's gap. In our tests on 13 compounds of Ru, Rh or Os without moments, to which it gave under 2.3 eV, HSE06's gap was always wider than the measured one, by 0.35 eV on average.", "Coordinates of k are in the reciprocal axes of the conventional cell.", "The remaining notes are on the crystal's structure and ground state.", "In our tests on compounds of Rh, Ir, Pd, Pt or Au with oxygen or a halogen, the gap in r²SCAN+rVV10 was typically 30 to 50% narrower than HSE06's, which may itself be too wide.", "With spin–orbit coupling a gap in r²SCAN+rVV10 is usually too narrow, so it needn't be nearer the real one than the gap without."], "caution": "Some of these results are doubtful; see the notes after them.", "values": {"refractive_index_at_long_wavelengths": 2.87, "electronic_permittivity": 8.26, "refractive_index_at_589_nm": 3.74, "refractive_index_at_589_nm_by_polarisation": {"across c": 3.86, "along c": 3.5}, "birefringence_at_long_wavelengths": 0.189, "birefringence_at_589_nm": 0.356, "abbe_number": null, "onset_of_direct_absorption_at_1_per_μm_eV": 2.14, "onset_above_band_gap_eV": 0.13, "onset_of_direct_absorption_at_10_per_μm_eV": 2.28, "direct_absorption_at_589_nm_per_μm": 0, "efficiency_of_an_ideal_solar_cell_0.5_μm_thick_by_direct_absorption_percent": 18.2}, "structure": {"cell": {"a": 6.802, "c": 19.453}, "sites": [["Rh", "6c", 0, 0, 0.166], ["I", "18f", 0.0024, 0.3531, 0.4225]], "relaxed_in": "r²SCAN+rVV10", "starting_structure": "a calculated one from the Alexandria database"}, "ground_state": {"method": "r²SCAN+rVV10", "program": "dft", "energy_above_hull_meV_per_atom": 0, "magnetic_order": "none"}, "notes_on_the_results": {"notes": ["Every transition is moved up by 0.80 eV, which makes the least direct gap 2.14 eV, as in HSE06. The band gap in HSE06 is 2.01 eV, and without phonons nothing is absorbed between the two.", "The transition across r²SCAN+rVV10's least direct gap, at a point near k = (0.33, 0, 1.5), is weak: its Kane energy 2|p|²/m is 0.12 eV, as a mean over polarisations (0.15 across c and 0.05 along c). The first transition at that point whose mean Kane energy is 1 eV or more lies 0.86 eV higher.", "The polarisations' onsets lie close together: their spread, from where one reaches 1 per μm to where all do, is 0.01 eV.", "Up to 9 eV, the mean ε₂, smoothed by 0.1 eV, has peaks of 14 at 2.8 eV, 11 at 3.8 eV and 4.0 at 6.0 eV.", "The mean index rises by 0.5683 from 656 to 486 nm, for an Abbe number of 4.9, which doesn't count, since the crystal absorbs at or near those wavelengths.", "Sunlight (AM1.5G) offers 14.3 mA/cm² above the band gap of 2.01 eV, of which a film 500 nm thick on a mirror, with no reflection at its front, absorbs 11.6 by direct transitions. With only the radiative loss of a perfect absorber with that gap, a film's efficiency would be 18.2%.", "Spin–orbit coupling, which is left out, narrows the least direct gap by 0.41 eV, and may move the onsets by as much. The absorption at 589 nm could then be much stronger. A solar cell's efficiency could be far from this one."]}, "run_times": {"this_property": ["HSE06 single point with band energies (8 atoms, 4×4×4 k-mesh, bands at 1 k-point): 33 s on 16 vCPUs (Intel Xeon).", "r²SCAN+rVV10 single point with independent-particle optics (8 atoms, 4×4×4 k-mesh, 124 bands, k·p interpolation between the k-points): 59 s on 4 vCPUs (Intel Xeon).", "r²SCAN+rVV10 single point with independent-particle optics (8 atoms, 4×4×4 k-mesh, 1 k-point for the optics, 24 empty bands): 40 s on 4 vCPUs (Intel Xeon).", "Together these used 15 vCPU-minutes."]}}